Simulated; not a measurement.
{"formula": "WSe2", "space_group": "R3m", "property": "lattice thermal conductivity", "of": {"temperature_K": 300}, "method": {"name": "the phonons' Boltzmann equation with three-phonon, four-phonon and isotope scattering, and wave-like tunnelling between branches, on forces from r²SCAN+rVV10", "program": "The DFT code, phono3py 4.13 and FourPhonon 1.3, with our own scripts for the force constants", "known_error": "In our test of r²SCAN+rVV10 near 300 K on 14 crystals of layers or chains, and none of molecules, it was typically a factor of 1.4 from the measured value, and mostly too high."}, "notes": ["The conductivity is a mean over directions, for the perfect lattice as it is at 0 K, whether or not that survives to this temperature.", "The force constants were fitted to the forces in 128 randomly displaced supercells, with Born charges found by perturbation theory with r²SCAN.", "Across weak bonds the value is the least sure: in three layered crystals, other random supercells moved it by 11 to 24%, and the ratio of the best direction to the worst by up to 37%.", "The strongest bonds set the cubic forces' share, which says little of a loosely held atom.", "The carriers' medians are weighted by the heat that each mode carries, and that of the free path needn't be the product of the other two. These medians follow whichever modes still carry the heat, so more scattering can raise them.", "The carriers' speed along a direction is only its part that way, and the figures that name no direction are of the mean.", "Branches are counted from the lowest at each wavevector.", "The phonons' mesh has 4,761 wavevectors, and a listed mode's share of the heat is that of all its equivalent wavevectors together. The modes nearest Γ also stand for the longer waves that the mesh misses, so their shares, and those of the lowest frequencies, depend on the mesh.", "The grains' walls are taken to scatter every phonon. The values by axis within one grain have the bulk crystal's tunnelling.", "An element's sites are numbered in the order in which the structure lists them.", "Wavevectors q are in the reciprocal axes of the conventional cell.", "The values leave out spin–orbit coupling.", "The remaining notes are on the crystal's structure and ground state.", "The gap in r²SCAN+rVV10 is typically 20 to 30% too narrow, by our tests.", "With spin–orbit coupling a gap in r²SCAN+rVV10 is usually too narrow, so it needn't be nearer the real one than the gap without."], "values": {"conductivity_W_per_m_K": 38, "conductivity_by_axis_W_per_m_K": {"a": 56, "b": 56, "c": 2.0}, "isotopically_pure_conductivity_W_per_m_K": 41, "conductivity_in_100_nm_grains_W_per_m_K": 15, "conductivity_by_axis_within_one_100_nm_grain_W_per_m_K": {"a": 23, "b": 23, "c": 0.74}, "frequency_below_which_heat_is_carried_in_100_nm_grains_cm-1": {"50%": 82, "90%": 124}, "percent_of_heat_by_the_lowest_three_branches_in_100_nm_grains": 93, "lattice_thermal_diffusivity_mm2_per_s": 21, "isochoric_heat_capacity_MJ_per_m3_K": 1.85, "heat_carriers": {"median_free_path_nm": 130, "median_speed_km_per_s": 2.6, "median_lifetime_ps": 45, "percent_of_heat_capacity_that_carries_half_the_heat": 4.1}, "heat_carriers_along_the_best_direction": {"median_speed_km_per_s": 2.3, "median_lifetime_ps": 44, "percent_of_heat_capacity_that_carries_half_the_heat": 2.5}, "heat_carriers_along_the_worst_direction": {"median_speed_km_per_s": 1.1, "median_lifetime_ps": 99, "percent_of_heat_capacity_that_carries_half_the_heat": 0.16}, "frequency_below_which_heat_is_carried_cm-1": {"50%": 70, "90%": 110}, "percent_of_heat_by_frequency_cm-1": {"0 to 20": 4, "20 to 40": 15, "40 to 60": 17, "60 to 80": 23, "80 to 100": 21, "100 to 120": 13, "120 to 140": 3, "over 140": 4}, "percent_of_heat_by_branch": {"1": 27, "2": 33, "3": 36, "4": 1, "5": 1, "6": 0, "7 to 9": 1}, "modes_that_carry_the_most_heat": [{"branch": 3, "at": "q = (1/23, 0, 0)", "equivalent_wavevectors": 6, "frequency_cm-1": 24, "speed_km_per_s": 4.7, "lifetime_ps": 200, "percent_of_heat": 2.0}, {"branch": 3, "at": "q = (0, 1/23, 1/3)", "equivalent_wavevectors": 6, "frequency_cm-1": 25, "speed_km_per_s": 4.4, "lifetime_ps": 220, "percent_of_heat": 1.9}, {"branch": 3, "at": "q = (1/23, 0, 1/3)", "equivalent_wavevectors": 6, "frequency_cm-1": 26, "speed_km_per_s": 4.4, "lifetime_ps": 150, "percent_of_heat": 1.3}, {"branch": 2, "at": "q = (1/23, 0, 0)", "equivalent_wavevectors": 6, "frequency_cm-1": 15, "speed_km_per_s": 2.9, "lifetime_ps": 240, "percent_of_heat": 1.0}, {"branch": 3, "at": "q = (1/23, 1/23, 1/3)", "equivalent_wavevectors": 12, "frequency_cm-1": 42, "speed_km_per_s": 4.4, "lifetime_ps": 66, "percent_of_heat": 0.9}, {"branch": 2, "at": "q = (1/23, 0, 1/3)", "equivalent_wavevectors": 6, "frequency_cm-1": 16, "speed_km_per_s": 2.6, "lifetime_ps": 230, "percent_of_heat": 0.7}, {"branch": 3, "at": "q = (2/23, 1/23, 0)", "equivalent_wavevectors": 12, "frequency_cm-1": 61, "speed_km_per_s": 4.1, "lifetime_ps": 67, "percent_of_heat": 0.7}, {"branch": 3, "at": "q = (1/23, 2/23, 1/3)", "equivalent_wavevectors": 12, "frequency_cm-1": 61, "speed_km_per_s": 4.1, "lifetime_ps": 64, "percent_of_heat": 0.7}], "heat_capacity_weighted_anharmonic_linewidth_percent_of_frequency": 0.21, "cubic_forces_at_classical_thermal_displacements_percent_of_harmonic": 12, "four_phonon_percent_of_heat_carrying_phonons_scattering": 2, "tunnelling_percent_of_conductivity": 0}, "measured": ["Measured on WSe2 (phase not stated): thermal conductivity 0.05 W/(m K) (along c, record low value, not typical of bulk crystal).", "Measured on WSe2 (P63/mmc): thermal conductivity 40 W/(m K) (in the basal plane, 295 K, time-domain thermoreflectance).", "Measured on WSe2 (phase not stated): thermal conductivity 40 W/(m K) (in the basal plane, 298 K, two-dimensional sample).", "Measured on WSe2 (P63/mmc): thermal conductivity 2.45 W/(m K) (along c, 295 K, time-domain thermoreflectance)."], "structure": {"cell": {"a": 3.302, "c": 19.741}, "sites": [["W", "3a", 0, 0, 0], ["Se", "3a", 0, 0, 0.2491], ["Se", "3a", 0, 0, 0.4177]], "relaxed_in": "r²SCAN+rVV10", "starting_structure": "a calculated one from the Alexandria database"}, "ground_state": {"method": "r²SCAN+rVV10", "program": "dft", "energy_above_hull_meV_per_atom": 0, "magnetic_order": "none"}, "notes_on_the_results": {"notes": ["The conductivity would be 3% higher without four-phonon scattering, and 21% lower in the relaxation-time approximation.", "Our own correction for the longest sound waves, which phono3py's mesh samples poorly, gives 4% of the conductivity.", "By the fitted force constants, the lowest optical mode at Γ is 175 cm⁻¹, moving the atoms mostly perpendicular to c, with 100% of its kinetic energy on Se (50% on Se2 and 50% on Se1); and the lowest mode of the waves that double the cell, at q = (0, 0, 3/2), is 20 cm⁻¹, moving the atoms mostly perpendicular to c, with 54% of its kinetic energy on W and 46% on Se (23% on Se1 and 23% on Se2). Under 40 cm⁻¹ the fit can be off by tens of cm⁻¹, and can hide a weak instability.", "A separate calculation of its harmonic spectrum, by frozen waves, found no imaginary mode at its own wavevectors."]}, "run_times": {"this_property": ["Drawing of randomly displaced supercells: 1 s on 4 vCPUs (Intel Xeon).", "r²SCAN+rVV10 single point, 48 runs: from 10 s (30 atoms, 15 k-points) to 31 s (24 atoms, 18 k-points) on 16 vCPUs, summing to 12 min.", "r²SCAN+rVV10 single point, 84 runs: from 16 s (21 atoms, 12 k-points) to 33 s (27 atoms, 12 k-points) on 4 vCPUs (AMD EPYC), summing to 33 min.", "r²SCAN DFPT permittivity and Born charges with their ground state (3 atoms, 256 k-points, further k-points of its own for the field's response): 20 s on 4 vCPUs (AMD EPYC).", "phono3py and FourPhonon, phonon Boltzmann transport with three-phonon scattering and randomly sampled four-phonon processes, after a fit of force constants to given forces (3 atoms, 4,761 three-phonon q-points): 2.5 min on 16 vCPUs (Intel Xeon).", "Together these used 6.0 vCPU-hours."]}}